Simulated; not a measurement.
{"formula": "MnCr2Se4", "space_group": "C2/m", "property": "infrared spectrum", "method": {"name": "r²SCAN, from the harmonic vibrations at Γ and the Born charges, with those charges from Berry phases, and with the electronic permittivity in PBEsol+U (U = 2.8 eV on Cr and 3.9 eV on Mn)", "program": "dft", "known_error": "In our tests of r²SCAN on 200 measured infrared and Raman lines of 41 crystals, half of the frequencies were within 1.6% and nine in ten within 7%, soft ones worst, but no intensity was compared with a measurement; none of those tests was on a magnet."}, "notes": ["By symmetry, the optical modes are 6Ag + 3Bg, seen in Raman spectra alone; and 3Au + 6Bu, seen in infrared spectra alone.", "Only a few kinds of bond are examined in naming a mode's motion, so it may also stretch others.", "The magnetic order has less symmetry than the atoms, and the modes are averaged over its domains, so any splitting that it causes is left out.", "The lines are at their harmonic, transverse frequencies. Stability away from Γ wasn't calculated. Intensities are areas, averaged over directions and for a mole of the formula as it's written. A relative one has the largest as 100, and is null where symmetry forbids the line. Brackets give the direction of the field that is absorbed. Only the main shares of the kinetic energy are given.", "The remaining notes are on the crystal's structure and ground state.", "A real form can lie above another if it is made at high pressure or temperature. DFT can also misrank two forms, as r²SCAN puts rutile above anatase, and hcp Co above bcc.", "r²SCAN can choose the wrong magnetic order, or give one to a crystal that really has none."], "caution": "Some of these results are doubtful; see the notes after them.", "structure": {"cell": {"a": 13.728, "b": 3.69, "c": 6.399, "beta": 117.77}, "sites": [["Mn", "2a", 0, 0, 0], ["Cr", "4i", 0.2565, 0, 0.2681], ["Se", "4i", 0.132, 0, 0.461], ["Se", "4i", 0.3635, 0, 0.0272]], "relaxed_in": "r²SCAN", "starting_structure": "a calculated one from the Materials Project"}, "values": {"infrared_active_lines": 9, "strongest_line_cm-1": 245, "its_intensity_km_per_mol": 519, "total_intensity_km_per_mol": 1735, "highest_polar_longitudinal_frequency_cm-1": 284, "lines": [{"frequency_cm-1": 97, "symmetry": "Au (∥ b)", "relative_intensity": 6, "raman_active": false, "kinetic_energy": "Mn 72%, Se 20%", "motion": "stretches Mn–Se"}, {"frequency_cm-1": 108, "symmetry": "Ag", "relative_intensity": null, "raman_active": true, "kinetic_energy": "Se 84%, Cr 16%"}, {"frequency_cm-1": 116, "symmetry": "Bg", "relative_intensity": null, "raman_active": true, "kinetic_energy": "Se 77%, Cr 23%"}, {"frequency_cm-1": 124, "symmetry": "Bu (⊥ b)", "relative_intensity": 2, "raman_active": false, "kinetic_energy": "Se 53%, Mn 44%"}, {"frequency_cm-1": 143, "symmetry": "Bu (⊥ b)", "relative_intensity": 29, "raman_active": false, "kinetic_energy": "Mn 53%, Se 45%", "motion": "stretches Mn–Se"}, {"frequency_cm-1": 144, "symmetry": "Ag", "relative_intensity": null, "raman_active": true, "kinetic_energy": "Se 88%"}, {"frequency_cm-1": 148, "symmetry": "Bg", "relative_intensity": null, "raman_active": true, "kinetic_energy": "Se 98%"}, {"frequency_cm-1": 156, "symmetry": "Au (∥ b)", "relative_intensity": 30, "raman_active": false, "kinetic_energy": "Se 84%, Mn 16%", "motion": "stretches Mn–Se"}, {"frequency_cm-1": 167, "symmetry": "Ag", "relative_intensity": null, "raman_active": true, "kinetic_energy": "Se 97%"}, {"frequency_cm-1": 167, "symmetry": "Bu (⊥ b)", "relative_intensity": 30, "raman_active": false, "kinetic_energy": "Se 48%, Mn 45%", "motion": "stretches Mn–Se"}, {"frequency_cm-1": 187, "symmetry": "Ag", "relative_intensity": null, "raman_active": true, "kinetic_energy": "Se 88%"}, {"frequency_cm-1": 205, "symmetry": "Bu (⊥ b)", "relative_intensity": 33, "raman_active": false, "kinetic_energy": "Se 70%, Mn 26%", "motion": "stretches Mn–Se"}, {"frequency_cm-1": 237, "symmetry": "Bg", "relative_intensity": null, "raman_active": true, "kinetic_energy": "Cr 75%, Se 25%", "motion": "stretches Cr–Se"}, {"frequency_cm-1": 241, "symmetry": "Ag", "relative_intensity": null, "raman_active": true, "kinetic_energy": "Cr 67%, Se 33%", "motion": "stretches Cr–Se"}, {"frequency_cm-1": 245, "symmetry": "Bu (⊥ b)", "relative_intensity": 100, "raman_active": false, "kinetic_energy": "Cr 64%, Se 32%", "motion": "stretches Cr–Se"}, {"frequency_cm-1": 246, "symmetry": "Au (∥ b)", "relative_intensity": 93, "raman_active": false, "kinetic_energy": "Cr 69%, Se 30%", "motion": "stretches Cr–Se"}, {"frequency_cm-1": 273, "symmetry": "Ag", "relative_intensity": null, "raman_active": true, "kinetic_energy": "Cr 90%", "motion": "stretches Cr–Se"}, {"frequency_cm-1": 279, "symmetry": "Bu (⊥ b)", "relative_intensity": 11, "raman_active": false, "kinetic_energy": "Cr 76%, Se 20%", "motion": "stretches Cr–Se"}]}, "ground_state": {"method": "r²SCAN", "program": "dft", "energy_above_hull_meV_per_atom": 27, "magnetic_order": "antiferromagnetic"}, "notes_on_the_results": {"notes": ["HSE06 gave no electronic permittivity. The response to a field didn't converge with the k-points of our usual mesh, and no finer one was run. So PBEsol stood in for HSE06, with a U of 2.8 eV on Cr and 3.9 eV on Mn. In our tests PBEsol+U's value was 8 to 34% above HSE06's in seven magnets, and 81% in one with a narrow gap, so it doesn't compare well with another crystal's in HSE06.", "The second strongest line, at 246 cm⁻¹, is 93% as strong as the strongest, so a small error could make them change places.", "The Born charges, as means over directions and each element's atoms, are 2.89 for Mn, 2.32 for Cr and −1.88 for Se. A line's dipole needn't follow from the mean Born charges, since their principal values run from 1.85 to 4.17 for Mn, from 1.21 to 2.88 for Cr and from −2.69 to −1.04 for Se.", "The remaining notes are on the crystal's structure and ground state.", "The crystal lies 27 meV per atom above another structure of this formula, one built by analogy with a form of MnCr₂S₄, in space group Fd-3m.", "A non-collinear magnetic order, of which none was calculated, is likely to be lower.", "In its magnetic order, a distortion shifts atoms by up to 0.03 Å, which is averaged out in the structure that is given.", "Without a U, the gap in r²SCAN of a compound with moments on an open d shell can be several times too narrow."]}, "run_times": {"this_property": ["r²SCAN finite-difference Γ-point phonons with their ground state (14 atoms, 84 k-points, spin-polarised): 27 min on 16 vCPUs (AMD EPYC).", "r²SCAN single point with Berry-phase polarisation, 29 runs (14 atoms, 180 k-points, spin-polarised): 3.0 to 6.2 min each on 16 vCPUs (AMD EPYC), summing to 2.1 h.", "HSE06 single point (14 atoms, 30 k-points, spin-polarised): 52 s on 16 vCPUs (AMD EPYC).", "HSE06 DFPT permittivity and Born charges with their ground state (14 atoms, 30 k-points, spin-polarised): 54 min on 32 vCPUs (AMD EPYC).", "PBEsol+U single point, 4 runs (14 atoms, spin-polarised): from 10 s (30 k-points) to 61 s (120 k-points) on 4 vCPUs (AMD EPYC), summing to 1.8 min.", "PBEsol+U search for the lowest filling of the orbitals (14 atoms, 8 k-points, spin-polarised, light settings): 48 s on 4 vCPUs (AMD EPYC).", "PBEsol+U single point with band energies, 4 runs (14 atoms, 120 k-points, spin-polarised): from 26 s (bands at 10 k-points) to 57 s (bands at 151 k-points) on 16 vCPUs (AMD EPYC), summing to 2.7 min.", "PBEsol+U DFPT permittivity and Born charges with their ground state (14 atoms, 120 k-points, 1,296-point k-mesh for the field's response in a reduced basis, spin-polarised): 25 min on 32 vCPUs (Intel Xeon).", "Together these used 84 vCPU-hours."]}}